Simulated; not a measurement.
{"formula": "MnCoRuAl", "space_group": "F-43m", "property": "orbital make-up of the electronic states", "method": {"name": "r²SCAN, with Löwdin's projections of the states", "program": "our DFT code", "known_error": "In our tests on 61 crystals, our DFT code and VASP agreed within 0.05 eV on a centre and 1 point on a share nine times in ten, but another choice of orbitals often changes a share by 10 to 60% of itself, and typically moves a centre by 0.1 eV, or by 0.3 for an early metal's d and 0.7 for a metal's p."}, "notes": ["Our DFT code projects the states on free atoms' orbitals, made orthogonal by Löwdin's method, and our own script averages over energy, so counts and shares are approximate.", "A shell's centre is the mean energy of the middle 80% of its filled states, over all its element's atoms, and its marks are the means around their 10% and 90% points. Its count includes its share of the bonds, so a formally empty shell has one too.", "Energies are from the Fermi level, and states are counted down to −12 eV, or −17 for Al 3p. A shell may have gaps between its marks, so its centre is a mean and needn't be a level. Weight in a distant band can pull a mark far out, and the centre too.", "Densities of states are of both spins, and are converged to about 5%, except beside narrow peaks and in dips. Those at the Fermi level are averaged over about 0.1 eV, so beside a steep edge they take in its tail.", "The rest of the states lies in shells that aren't named, such as most elements' outer s, or in no orbital, as between the atoms. Most metals' empty p shells aren't projected on, so their neighbours' counts and shares take in part of that weight.", "The remaining notes are on the crystal's structure and ground state.", "r²SCAN puts the magnetic metals Cr, Fe and Co too low in energy beside many of their compounds, so one that has been made can seem unstable, most of all where that element is among its competing phases.", "r²SCAN can give a metal moments that are too large, or that the real one lacks, and can choose the wrong order."], "caution": "The crystal's structure or ground state is in some doubt; see the notes after the results.", "values": {"filled_shells": {"Mn 3d": {"electrons_per_atom": 5.6, "centre_eV": -2.55, "lower_mark_eV": -4.5, "upper_mark_eV": -0.8}, "Co 3d": {"electrons_per_atom": 7.9, "centre_eV": -1.82, "lower_mark_eV": -3.8, "upper_mark_eV": -0.6}, "Ru 4d": {"electrons_per_atom": 7.6, "centre_eV": -2.55, "lower_mark_eV": -4.8, "upper_mark_eV": -0.7}, "Al 3p": {"electrons_per_atom": 2.4, "centre_eV": -3.49, "lower_mark_eV": -6.0, "upper_mark_eV": -0.9}}, "states_at_the_fermi_level_per_eV_per_atom": 0.4, "mean_states_per_eV_per_atom_in_ranges_from_the_fermi_level": {"−1.5 to 0 eV": 1.34, "−0.3 to 0 eV": 0.63, "0 to 0.3 eV": 0.29, "0 to 1.5 eV": 0.42}, "shares_at_the_fermi_level_percent": {"Ru 4d": 31, "Co 3d": 29, "Mn 3d": 25, "Al 3p": 9, "the rest": 7}, "states_at_the_fermi_level_per_eV_per_atom_of_its_element": {"Mn 3d": 0.4, "Co 3d": 0.47, "Ru 4d": 0.5, "Al 3p": 0.14}}, "structure": {"cell": {"a": 5.863}, "sites": [["Mn", "4a", 0, 0, 0], ["Co", "4c", 0.25, 0.25, 0.25], ["Ru", "4d", 0.75, 0.75, 0.75], ["Al", "4b", 0.5, 0.5, 0.5]], "relaxed_in": "r²SCAN", "starting_structure": "a calculated one from the Open Quantum Materials Database"}, "ground_state": {"method": "r²SCAN", "program": "our DFT code", "energy_above_hull_meV_per_atom": 47, "magnetic_order": "antiferromagnetic"}, "notes_on_the_results": {"notes": ["Within 1.5 eV of the Fermi level the density of states, per eV and atom and averaged over about 0.1 eV, is highest (2.27) at −1.20 eV. It stays above half of that from −2.12 to −0.53 eV, which reaches beyond those 1.5 eV. Within 1.5 eV of the Fermi level it is lowest (0.29) at +0.15 eV.", "The remaining notes are on the crystal's structure and ground state.", "In its magnetic order, a distortion strains the crystal by up to 0.8% and shifts atoms by up to 0.04 Å, which is averaged out in the structure that is given."]}, "run_times": {"this_property": ["Our DFT code, r²SCAN single point with density of states (8 atoms, 10×10×10 k-mesh, 19×19×19 k-mesh for the density of states, spin-polarised): 65 s on 16 vCPUs (AMD EPYC)."]}}